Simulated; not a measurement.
{"formula": "Cu2ZnSnS4", "space_group": "I-4", "property": "relaxed structure and ground state", "method": {"name": "LDA", "program": "dft", "in_general": "The crystal is relaxed with density functional theory in a plane-wave PAW code, using LDA, the local density approximation, with spin. DFT starts from a learned potential's guess (PET-MAD or PET-OMat) where that lies near the starting structure, and from the starting structure too where the guess goes far. A few collinear magnetic orders are tried wherever a moment survives, and the relaxation keeps the starting symmetry unless such an order lowers it. All this is at 0 K, for perfectly ordered crystals, without zero-point energy, spin–orbit coupling, a Hubbard U or long-range dispersion forces.", "caveats": ["Its PAW files were made for PBE, and in tests two programs' LDA formation energies typically differed by 0.01 eV per atom, and by 0.02 in oxides."]}, "values": {"volume_Å3_per_atom": 18.81, "density_g_per_cm3": 4.85, "formation_energy_eV_per_atom": -0.507, "band_gap_eV": 0.14, "least_direct_gap_eV": 0.14, "magnetic_order": "none"}, "structure": {"cell": {"a": 5.317, "c": 10.643}, "sites": [["Cu", "2a", 0, 0, 0], ["Cu", "2c", 0, 0.5, 0.25], ["Zn", "2b", 0, 0, 0.5], ["Sn", "2d", 0, 0.5, 0.75], ["S", "8g", 0.2396, 0.2696, 0.3803]], "relaxed_in": "LDA", "starting_structure": "a measured one from the Crystallography Open Database", "before_relaxation": {"space_group": "I-4", "cell": {"a": 5.434, "c": 10.85}, "sites": [["Cu", "2a", 0, 0, 0], ["Cu", "2c", 0, 0.5, 0.25], ["Zn", "2b", 0, 0, 0.5], ["Sn", "2d", 0, 0.5, 0.75], ["S", "8g", 0.2434, 0.2562, 0.3782]]}}, "measured": ["Measured at 293 K: a = 5.434 Å and c = 10.850 Å (Choubrac et al., Inorganic Chemistry, 2012; COD 4328658). The relaxed volume is 6.1% smaller. In the measured cell, the relaxed fractional coordinates put every atom within 0.08 Å of its measured place."], "notes_on_the_results": {"notes": ["Relaxed Cu₂ZnSnS₄: space group I-4, 8 atoms in the primitive cell, 18.81 Å³ per atom, 4.85 g/cm³", "Neighbours: Cu1 has 4 S at 2.25 Å [CuS₄ tetrahedron]. Cu2 has 4 S at 2.25 Å [CuS₄ tetrahedron, angles 104 to 112°]. Zn has 4 S at 2.30 Å [ZnS₄ tetrahedron]. Sn has 4 S at 2.43 Å [SnS₄ tetrahedron]. S has 2 Cu at 2.25 Å, 1 Zn at 2.30 Å and 1 Sn at 2.43 Å. The shortest Cu–Zn distance is 3.76 Å, Cu–Sn 3.76 Å, Cu–Cu 3.76 Å and Zn–Sn 3.76 Å.", "Formation energy: −0.507 eV per atom, from fcc Cu (space group Fm-3m), hcp Zn (space group P6_3/mmc), white Sn (space group I4_1/amd; LDA puts this form 18 meV per atom lower than grey Sn) and orthorhombic S₈ (space group Fddd).", "Magnetism: no moments survive from a start with parallel spins.", "Band gap (LDA): 0.14 eV, direct, at Γ."]}, "run_times": {"this_calculation": ["LDA single point, 5 runs (8 atoms): from 4 s (75 k-points, light settings) to 13 s (256 k-points) on 4 vCPUs (AMD EPYC), summing to 40 s.", "LDA relaxation (8 atoms, 128 k-points, 5 steps): 13 s on 4 vCPUs (AMD EPYC).", "LDA single point with band energies, 3 runs (8 atoms, 128 k-points): from 5 s (bands at 3 k-points) to 13 s (bands at 126 k-points) on 4 vCPUs (AMD EPYC), summing to 28 s.", "Together these used 5.4 vCPU-minutes."]}}